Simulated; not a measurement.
{"formula": "OsB2", "space_group": "Pmmn", "property": "the elastic constants, and the bulk, shear and Young's moduli", "method": {"name": "small strains, starting from the crystal as relaxed in PBEsol", "program": "our DFT code", "run_in": "PBEsol", "as_run": ["Our DFT code strained the relaxed crystal, in PBEsol."], "in_general": "The cell is strained slightly along each independent direction, its atoms are relaxed, and the elastic constants are read from the stresses, in the ground state's own method and magnetic order. The moduli are Hill's means for a dense polycrystal at 0 K. They say how a perfect crystal gives at first, and nothing of when it yields or breaks. Our DFT code, VASP or ABINIT gives the forces and stresses, and our own scripts fit the constants to them. Outside our DFT code they also relax the atoms, and they correct VASP's stress for its cutoff."}, "notes": ["Our DFT code strained the relaxed crystal, in PBEsol."], "values": {"bulk_modulus_in_GPa": 330, "shear_modulus_in_GPa": 173, "Young's_modulus_in_GPa": 441}, "structure": {"origin_choice": 2, "cell": {"a": 2.862, "b": 4.667, "c": 4.064}, "sites": [["Os", "2a", 0.25, 0.25, 0.1539], ["B", "4e", 0.25, 0.0556, 0.6383]], "relaxed_in": "PBEsol", "starting_structure": "a measured one from the Crystallography Open Database"}, "notes_on_the_results": {"notes": ["Elastic constants in GPa (atoms relaxed under strains of about 2%, x along a and y in the plane of a and b): C₁₁ = 566, C₁₂ = 190, C₁₃ = 133, C₂₂ = 591, C₂₃ = 194, C₃₃ = 803, C₄₄ = 206, C₅₅ = 72.3, C₆₆ = 199.", "A polycrystal, by Hill's mean: bulk modulus 330 GPa, shear modulus 173 GPa, Young's modulus 441 GPa, Poisson's ratio 0.28."]}, "run_times": {"this_calculation": ["Our DFT code, PBEsol relaxation in a fixed cell for the elastic constants, 6 runs (6 atoms, 6,120 k-points): from 19 s (4 steps) to 33 s (5 steps) on 16 vCPUs (AMD EPYC), summing to 2.7 min."]}}